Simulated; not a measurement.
{"subject": "Diffusion of one B adatom on Pt(111)", "series": ["Adatoms on Pt(111), in which the adatom changes", "B adatoms on metals' close-packed faces, in which the substrate's metal changes"], "substrate": "The cell has Pt₆₄ and one adatom, in 11.10 × 11.10 Å at 60°, and is 22.3 Å high. It was cut from the fcc crystal (a = 3.926 Å in r²SCAN+rVV10), with close-packed rows along x, and its lowest 32 atoms are held. The clean slab was relaxed in each semilocal method, also from one random shake, which found nothing lower by over 0.02 eV. No other reconstruction was tried, whatever the real face does.", "method": {"r²SCAN+rVV10": "Plane-wave PAW in the DFT code, with a cutoff of 570 eV (the middle of a smooth one), 3 × 3 k-points centred on Γ, Gaussian smearing of 0.15 eV extrapolated to zero, and a dipole correction. Sites and saddles were run without spin, unless a test of each found a lower magnetic state. Each site and saddle is converged to 0.03 eV/Å on DFT's own forces, and each saddle's DFT curvature along its path is negative or nearly zero, unless a doubt says otherwise. Forces had an SCF tolerance of 1e-6 eV an atom, which is looser than the default. Each energy had the default, and the program's search for lower electronic states.", "PBEsol": "Converged in the same way at its own lattice constant (-0.2%), with a cutoff of 420 eV. r²SCAN+rVV10's points didn't give its barriers, so it had a search of its own, from those paths.", "RPBE": "Converged in the same way at its own lattice constant (+1.7%), with a cutoff of 420 eV. Its points began at r²SCAN+rVV10's, and it had no search of its own for other sites or paths.", "search": "The learned potential PET-MAD-S v1.6.0 and then PET-OMAD-S v1.0.0, corrected to this case's 12 r²SCAN+rVV10 points, proposed the structures. From 6 unlike places it found 2 sites and traced 1 path between sites. Exchange with the surface's atoms isn't covered. Every energy here is DFT's, but which sites a saddle joins, and the stability of each point in other directions, rest on that corrected potential.", "left_out": "The energies have no zero-point or thermal part, and no spin–orbit coupling. The cell is neutral, and the surface has no defects but those named."}, "known_errors": ["Against 87 measured barriers on flat faces, mostly of metals, r²SCAN+rVV10's median error is 26% (0.08 eV), more often too high than too low, which misses our mark of 20%. Between cases that share an adatom or a substrate and differ by over 0.1 eV, it has the right order in 169 of 186 pairs, with a mean error of 47% of the mean difference. The measurements have errors too, and those of different laboratories sometimes differ severalfold. On the 67 that all three have, the median errors are 25% in r²SCAN+rVV10, 26% in PBEsol and 19% in RPBE.", "Against 26 measured adsorption energies of metal atoms, nearly all on metals, r²SCAN+rVV10's median error is 26% (0.53 eV; always guessing the measured median gives 15%), and it binds too strongly in 21. That misses our mark of 10%.", "A harder search from other starts, begun on another potential, was made for 24 random cases of this sort. It changed none of 31 barriers by over 0.03 eV, and 2 more had a value in only one of the searches. Rearranged structures are only met by chance, and it met one over 0.1 eV below the usual search's lowest in 1 of those cases. In one its lowest site was 1.6 eV (20%) higher.", "In 15 random cases on flat metals, two more layers with a finer k-mesh and more vacuum changed barriers by a mean of 0.01 eV (2% of their mean size) and at most 0.03 eV, and adsorption energies by a mean of 0.04 eV (1% or less of their mean size) and at most 0.14 eV. In 1 case the larger cell gave no barrier. In one more the two cells' lowest sites were unlike structures, 2.8 eV apart.", "In 11 random cases on flat metals, a wider cell changed barriers by a mean of 0.01 eV (3% of their mean size) and at most 0.07 eV, and adsorption energies by a mean of 0.04 eV (1% of their mean size) and at most 0.11 eV. In one more the two cells' lowest sites were unlike structures, 1.1 eV apart."], "meanings": "An adsorption energy is from the clean slab and the free atom, and is negative where the atom binds. A barrier for hopping is the highest saddle on the lowest route that was found from the adatom's lowest site to a copy of it, less that site's energy. A structure counts as rearranged, and not as a site, if an atom of the slab has left its place, or if the adatom lies over 2 Å below where it would touch the slab from above (by covalent radii).", "doubts": ["Some of these results are doubtful; see the notes after them."], "energies_eV": {"barrier for hopping, in the easiest direction": {"r²SCAN+rVV10": 0.533, "PBEsol": 0.52, "RPBE": 0.495}, "adsorption energy": {"r²SCAN+rVV10": -6.884, "PBEsol": -7.102, "RPBE": -6.339}}, "agreement_between_methods": ["The barrier for hopping spans 0.038 eV among these 3 methods, or 7% of their mean size.", "The adsorption energy spans 0.763 eV among these 3 methods, or 11% of their mean size.", "They agree on the sign of each energy that more than one of them gives."], "rates_per_second": {"about": "At 25, 100, 250 and 400 °C, for crossing one copy of that saddle from the site that its barrier counts from, by transition-state theory with no tunnelling or recrossing. Every method takes r²SCAN+rVV10's prefactors, which treat the adatom alone, on a held slab, as a quantum harmonic oscillator. The prefactors haven't been checked against measurements, and an error of 0.1 eV in a barrier changes a rate 49-fold at 25 °C and 5.6-fold at 400 °C.", "hopping, in the easiest direction": {"prefactor": "1.2e13, 1.1e13, 1.1e13, 1.1e13 (from vibrations of 16.0, 16.7 and 16.7 THz at the site, and 16.4 and 23.6 THz across the saddle)", "r²SCAN+rVV10": "1.1e4, 7.3e5, 8.4e7, 1.2e9", "PBEsol": "1.9e4, 1.1e6, 1.1e8, 1.5e9", "RPBE": "5.0e4, 2.4e6, 2.0e8, 2.3e9", "fastest_over_slowest": "4.4, 3.3, 2.3, 1.9"}}, "routes_in_r²SCAN+rVV10": {"barrier for hopping, in the easiest direction": "Routes of this height span the whole plane. On the corrected potential one of them has 2 moves, of 1.6 and 1.6 Å, and advances by (1.4, -2.4) Å."}, "sites_and_saddles_in_r²SCAN+rVV10": {"lowest site": {"place": "an fcc hollow (above no atom of the second layer)", "nearest_neighbours_A": "3 Pt at 1.96", "height_over_the_clean_slab's_outermost_atom_A": 1.05, "most_displaced_atom_of_the_slab": "Pt, by 0.19 Å", "adatom's_Bader_charge_e": 0.9, "adatom's_Hirshfeld_moment_muB": 0.0, "change_in_the_work_function_eV": -0.06, "atoms_around_the_adatom_A": "B 0.00 0.00 0.00; Pt 1.50 -0.87 -0.92; Pt -1.50 -0.87 -0.92; Pt 0.00 1.74 -0.92; Pt -2.82 1.63 -1.05; Pt 2.82 1.63 -1.05; Pt 0.00 -3.25 -1.05; Pt 1.38 0.79 -3.28; Pt -1.38 0.79 -3.28; Pt 0.00 -1.59 -3.28"}, "saddle of the hop": {"energy_over_the_lowest_site_eV": 0.533, "place": "a bridge", "nearest_neighbours_A": "2 Pt at 1.90", "height_over_the_clean_slab's_outermost_atom_A": 1.04, "most_displaced_atom_of_the_slab": "Pt, by 0.25 Å", "adatom's_Bader_charge_e": 0.95, "adatom's_Hirshfeld_moment_muB": 0.0, "change_in_the_work_function_eV": -0.08, "adatom's_rough_share_of_the_motion_along_the_path": 0.85, "atoms_around_the_adatom_A": "B 0.00 0.00 0.00; Pt 0.82 -1.41 -0.98; Pt -0.81 1.41 -0.98; Pt 2.01 1.16 -0.96; Pt -2.02 -1.16 -0.95; Pt 0.70 0.40 -3.28; Pt -3.53 1.24 -1.05; Pt -0.69 -3.67 -1.05; Pt 3.54 -1.23 -1.05; Pt 0.71 3.68 -1.05; Pt -2.05 0.42 -3.30; Pt -0.66 -1.99 -3.30"}, "other site 1": {"energy_over_the_lowest_site_eV": 0.011, "place": "an hcp hollow (above an atom of the second layer)", "nearest_neighbours_A": "3 Pt at 1.97", "height_over_the_clean_slab's_outermost_atom_A": 1.07, "most_displaced_atom_of_the_slab": "Pt, by 0.14 Å", "adatom's_Bader_charge_e": 0.89, "adatom's_Hirshfeld_moment_muB": 0.0, "change_in_the_work_function_eV": -0.07, "atoms_around_the_adatom_A": "B 0.00 0.00 0.00; Pt -1.48 0.85 -0.97; Pt 0.00 -1.71 -0.98; Pt 1.48 0.85 -0.97; Pt 0.00 0.00 -3.31; Pt 2.82 -1.63 -1.08; Pt 0.00 3.26 -1.08; Pt -2.82 -1.63 -1.08"}}, "in_the_other_searches": {"PBEsol": {"lowest site": {"place": "an hcp hollow (above an atom of the second layer)", "nearest_neighbours_A": "3 Pt at 1.97", "size_of_the_adatom's_moment_muB": 0.0}, "saddle of the easiest hop": {"place": "a bridge", "nearest_neighbours_A": "2 Pt at 1.90", "size_of_the_adatom's_moment_muB": 0.0}}}, "clean_surface": {"work_function_eV": {"r²SCAN+rVV10": 5.83, "PBEsol": 5.81, "RPBE": 5.55}, "top_layer's_d_band_centre_from_the_Fermi_level_eV": {"r²SCAN+rVV10": {"Pt": -2.36}}}, "free_atom": {"moment_muB": {"r²SCAN+rVV10": 1.0, "PBEsol": 1.0, "RPBE": 1.0}}, "notes_on_the_results": {"doubts": ["For the lowest site, saddle of the hop, other site 1 and clean slab, the program warned in r²SCAN+rVV10 that it couldn't rule out a lower magnetic state."]}, "run_times": ["r²SCAN+rVV10 relaxation of a bulk metal in the DFT code (1 atoms): 10 s on 8 vCPUs (AMD EPYC).", "r²SCAN+rVV10 relaxation of a clean slab (64 atoms): 1,161 s on 16 vCPUs (AMD EPYC).", "search for sites and paths on the learned potential PET-MAD-S v1.6.0 (65 atoms): 184 s on 8 vCPUs (AMD EPYC).", "r²SCAN+rVV10 single points that steer the search in the DFT code, 2 runs (65 atoms): 13 to 23 s each on one H100.", "search for sites and paths on the learned potential PET-OMAD-S v1.0.0, corrected to the DFT points so far, 5 runs (65 atoms): 42 to 86 s each on 8 vCPUs (AMD EPYC, Intel Xeon).", "r²SCAN+rVV10 points that settle a minimum, and its search for lower states, in the DFT code, 2 runs (65 atoms): 69 to 85 s each on one H100.", "r²SCAN+rVV10 points that settle a saddle, and its search for lower states, in the DFT code (65 atoms): 73 s on one H100.", "r²SCAN+rVV10 single point of a clean slab, with the search for lower states, in the DFT code (64 atoms): 1,027 s on 16 vCPUs (AMD EPYC).", "r²SCAN+rVV10 states of a free atom in the DFT code (1 atoms): 679 s on 8 vCPUs (AMD EPYC).", "r²SCAN+rVV10 single points for the adatom's vibrations in the DFT code, 2 runs (65 atoms): 26 to 27 s each on one H100.", "PBEsol relaxation of a bulk metal in the DFT code (1 atoms): 7 s on 8 vCPUs (AMD EPYC).", "PBEsol relaxation of a clean slab, 2 runs (64 atoms): 21 to 217 s each on 16 vCPUs (AMD EPYC).", "PBEsol single point of a clean slab, with the search for lower states, in the DFT code (64 atoms): 193 s on 16 vCPUs (AMD EPYC).", "PBEsol states of a free atom in the DFT code (1 atoms): 43 s on 8 vCPUs (AMD EPYC).", "PBEsol points that settle a minimum, and its search for lower states, in the DFT code, 2 runs (65 atoms): 25 to 33 s each on one H100.", "PBEsol points that settle a saddle, and its search for lower states, in the DFT code (65 atoms): 30 s on one H100.", "PBEsol single points that steer the search in the DFT code, 2 runs (65 atoms): 9 to 16 s each on one H100.", "RPBE relaxation of a bulk metal in the DFT code (1 atoms): 8 s on 8 vCPUs (AMD EPYC).", "RPBE relaxation of a clean slab, 2 runs (64 atoms): 15 to 217 s each on 16 vCPUs (AMD EPYC).", "RPBE single point of a clean slab, with the search for lower states, in the DFT code (64 atoms): 237 s on 16 vCPUs (AMD EPYC).", "RPBE states of a free atom in the DFT code (1 atoms): 189 s on 8 vCPUs (Intel Xeon).", "RPBE points that settle a minimum, and its search for lower states, in the DFT code, 2 runs (65 atoms): 27 to 106 s each on one H100.", "RPBE points that settle a saddle, and its search for lower states, in the DFT code (65 atoms): 38 s on one H100."]}